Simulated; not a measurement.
{"material": "amorphous Ge₂₂Sb₁₈Se₆₀", "nominal_atomic_percent": {"Ge": 22.0, "Sb": 18.0, "Se": 60.0}, "how_its_cells_were_made": "A learned potential (a NEP) cooled 6 melts of about 100 atoms (starting temperature 1200 K) at 0.7 K/ps, under 0.3 GPa, and another, PET-MAD, annealed them. VASP, in r²SCAN+rVV10 without spin, then relaxed each glass's atoms and volume at 0 K. The melts were cooled under a load, which was chosen to bring six trial glasses near their measured densities. So fast a quench leaves more disorder than a real glass has, and the composition may really crystallise or unmix.", "cell": "Number 1 of 6. One cell's values scatter about the glass's.", "atoms_in_the_cell": {"Ge": 22, "Sb": 18, "Se": 60}, "structure": {"method": "A learned potential's quench, last relaxed in r²SCAN+rVV10 by our DFT code.", "cubic_cell_side_angstrom": 14.388, "positions_angstrom": {"Ge": [[9.39, 13.12, 3.07], [4.67, 7.99, 10.24], [12.78, 9.32, 8.69], [0.57, 1.31, 2.82], [0.98, 9.68, 1.39], [1.73, 8.76, 11.29], [14.31, 6.56, 3.0], [11.46, 6.52, 7.39], [9.27, 2.1, 4.67], [12.9, 3.7, 4.7], [6.47, 12.94, 12.53], [7.0, 13.77, 5.8], [5.83, 1.29, 13.93], [10.36, 4.09, 10.23], [4.21, 4.61, 8.88], [1.58, 12.4, 3.61], [9.02, 7.16, 1.12], [3.05, 2.92, 1.71], [2.09, 12.39, 13.79], [4.49, 10.64, 2.34], [1.41, 1.9, 11.29], [9.06, 1.03, 11.8]], "Sb": [[2.33, 1.47, 8.75], [11.28, 7.05, 12.02], [2.7, 4.31, 12.05], [13.67, 12.71, 6.57], [10.1, 11.62, 10.65], [11.42, 0.63, 8.91], [7.06, 10.25, 5.32], [4.7, 7.35, 5.52], [6.26, 4.56, 0.96], [8.59, 9.59, 9.14], [8.58, 7.77, 11.35], [11.14, 10.24, 2.53], [1.15, 12.37, 10.26], [13.39, 2.94, 12.05], [6.03, 10.3, 13.08], [8.25, 5.82, 4.46], [0.75, 6.76, 6.22], [6.36, 2.73, 7.1]], "Se": [[4.99, 1.55, 1.75], [10.64, 12.56, 8.27], [2.37, 2.34, 3.95], [11.47, 0.18, 11.42], [14.06, 14.35, 8.57], [0.05, 13.47, 2.19], [3.23, 13.47, 9.18], [6.76, 8.13, 6.91], [3.26, 9.24, 0.92], [13.14, 7.65, 4.77], [1.75, 13.21, 5.81], [9.59, 5.96, 9.01], [0.16, 10.44, 7.52], [7.52, 14.07, 14.39], [13.47, 7.05, 8.84], [13.1, 4.59, 2.53], [3.67, 7.5, 12.32], [6.02, 6.7, 3.39], [0.34, 5.14, 12.69], [10.31, 4.61, 12.54], [1.04, 2.22, 0.65], [11.12, 7.66, 0.18], [0.7, 14.08, 12.24], [6.01, 10.01, 10.23], [6.46, 3.36, 13.0], [5.93, 6.0, 9.72], [4.46, 10.01, 4.73], [4.52, 0.0, 12.45], [3.7, 12.85, 2.65], [5.09, 0.78, 6.02], [9.29, 5.04, 2.21], [6.66, 11.96, 7.24], [10.57, 11.76, 4.62], [10.67, 3.78, 5.69], [9.81, 1.05, 2.62], [9.02, 0.51, 6.41], [6.59, 10.64, 1.42], [13.07, 1.41, 4.25], [4.42, 4.43, 6.48], [3.6, 5.05, 0.87], [12.4, 10.12, 10.85], [2.06, 6.26, 3.91], [7.02, 12.98, 3.55], [14.31, 4.27, 6.49], [2.92, 11.02, 11.79], [9.06, 8.68, 3.0], [0.8, 10.18, 3.73], [8.57, 9.8, 13.11], [1.99, 4.88, 9.54], [2.82, 8.58, 8.95], [7.2, 3.32, 4.43], [14.33, 11.0, 14.17], [6.99, 6.88, 14.29], [10.04, 12.1, 1.05], [10.84, 9.04, 7.34], [4.82, 2.4, 9.57], [14.35, 7.6, 0.89], [12.63, 3.58, 9.64], [8.88, 2.37, 9.64], [7.73, 13.55, 10.58]]}}, "density": {"method": "The volume that VASP's r²SCAN+rVV10 gave after the learned potential's quench.", "known_error": "It was about 4% under the measured density in 32 chalcogenide glasses and films.", "g_per_cm3": 4.75}, "thermal_conductivity": {"method": "Calculated by the harmonic theory of Allen and Feldman, in r²SCAN+rVV10 without spin, by our plane-wave PAW DFT code. That relaxed the cell's atoms again at its volume, to 0.003 eV/Å, and found its force constants by perturbation theory, at 300 eV and Γ. They were interpolated to 4×4×4 wavevectors, with the long-ranged forces of the Born charges. A mode's diffusivity sums its couplings to the others by the heat flux, and we gave that sum's delta function a Gaussian's standard deviation of 0.38 meV, which is four spacings of the lower half of the modes. The modes have Bose–Einstein statistics, and the structure is frozen at every temperature. Anharmonicity, the long free paths of sound waves, any electrons' heat and a film's interfaces are left out.", "known_error": "It usually reads low, and it failed its check on changes. For about 35 chalcogenide glasses and films at room temperature, it gave a median of about 0.75 of the measured value, and 0.6 to 1.15 for eight in ten. Most bulk selenides read about 0.7, as did Ge₂Sb₂Te₅, the best-measured film, while one laboratory's films and two Te-rich glasses mostly read high. It followed the changes among bulk Ge–Ga–Se glasses, but among like tellurides it did worse than assuming none. Other temperatures are unchecked, and many such glasses soften or crystallise below 600 K.", "at_300_k_w_per_m_k": 0.16, "along_x_y_and_z_at_300_k_w_per_m_k": [0.135, 0.219, 0.125], "by_temperature_w_per_m_k": {"100 K": 0.144, "150 K": 0.153, "200 K": 0.157, "250 K": 0.158, "300 K": 0.16, "400 K": 0.161, "500 K": 0.161, "600 K": 0.162}}, "dielectric_response": {"method": "Perturbation theory in r²SCAN+rVV10 by our DFT code, on one shifted k-point, with the ions' part from the harmonic modes at Γ. One soft mode can dominate that part in a cell.", "known_error": "These weren't checked against measurements, and defect levels in a quenched cell's gap can inflate them. In 99 chalcogenide cells the electronic constant was a median 6% above that of a method in VASP, and the static one 9%.", "electronic_dielectric_constant": 8.55, "static_dielectric_constant": 16.8, "mean_born_charges_e": {"Ge": 2.37, "Sb": 2.75, "Se": -1.69}}, "run_times": ["r²SCAN+rVV10 relaxation, perturbation theory with a field and Allen–Feldman sums in our DFT code (100 atoms): 1,081 s on 16 vCPUs (AMD EPYC)."]}